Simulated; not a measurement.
{"formula": "SrTeO3", "space_group": "P2_1/c", "property": "pair of antisites", "of": {"defect": "Sr and Te on each other's sites", "charge": 0}, "method": {"name": "r²SCAN supercell, relaxed in a fixed cell", "program": "dft", "known_error": "It wasn't checked against measurement; in our tests larger cells changed it by up to 0.52 eV, and may change it by more where the two atoms aren't neighbours or leave their sites."}, "notes": ["Two nearby atoms of unlike elements, from among Sr and Te, were exchanged in a supercell of 80 atoms that repeats every 11.3 Å, and all atoms were relaxed in the fixed cell.", "Only the neutral defect was calculated, though in a crystal with a gap a charged one may cost less.", "The values leave out spin–orbit coupling.", "The remaining notes are on the crystal's structure and ground state.", "The gap in r²SCAN is typically 20 to 30% too narrow, by our tests."], "values": {"energy_to_exchange_two_nearby_atoms_eV": 3.2}, "structure": {"cell": {"a": 6.796, "b": 7.238, "c": 8.716, "beta": 126.73}, "sites": [["Sr", "4e", 0.139, 0.1286, 0.3695], ["Te", "4e", 0.372, 0.6689, 0.6048], ["O", "4e", 0.0881, 0.6839, 0.9799], ["O", "4e", 0.2221, 0.0297, 0.9368], ["O", "4e", 0.394, 0.5899, 0.8189]], "relaxed_in": "r²SCAN", "starting_structure": "a calculated one from the Materials Project"}, "ground_state": {"method": "r²SCAN", "program": "dft", "energy_above_hull_meV_per_atom": 0, "magnetic_order": "none"}, "notes_on_the_results": {"notes": ["The cheapest pair is Sr–Te (3.47 Å), whose exchange takes 3.20 eV.", "The mean distance to the atoms that were nearest to each site goes from 2.62 to 2.53 Å with Te on Sr's site (7 O, which end at 1.86 to 3.17 Å) and from 1.87 to 2.43 Å with Sr on Te's site (3 O, which end at 2.32 to 2.53 Å). Those atoms are each site's nearest before the swap, and needn't be so afterwards. The distances that shorten by 0.4 Å or more, to under 3.6 Å, are 1 O–Te from 2.57 to 1.86 Å, 1 O–Te from 2.81 to 1.90 Å, 1 O–Sr from 3.31 to 2.59 Å, 1 O–Te from 2.57 to 2.03 Å, 1 O–Sr from 3.15 to 2.67 Å, 1 O–Te from 3.12 to 2.32 Å and 8 more, which may include new bonds. In all, 2 O move by 0.7 Å.", "The crystal's gap in r²SCAN is 4.13 eV, and the swap leaves 2.0 electrons in it, about 0.4 eV above the valence band, and 2.0 electrons in it, about 1.1 eV above the valence band, and 2.0 empty states in it, about 3.7 eV above the valence band. Further filled levels lie up to about 0.3 eV above the valence band.", "One Sr lies 7.2 Å away, about as far as the supercell reaches, yet its bond to one O, which is 6.0 Å from the defect, goes from 2.69 to 2.83 Å. So the distortion may be that of the defect and its copies together, and a lone one's may differ. A learned potential (PET-OMat) gave DFT its first guess, and found no other low minimum by pushing the atoms around this pair, leaving aside any in which it goes back. Further pairs were relaxed only with that potential, which puts Sr–Te (3.73 Å), Sr–Te (3.90 Å) and Sr–Te (3.51 Å) higher, though it can misrank them."]}, "run_times": {"this_property": ["The learned potential PET-OMat, relaxations of a supercell with an antisite pair (80 atoms, 4 defect positions): 85 s on 16 vCPUs (AMD EPYC).", "r²SCAN relaxation in a fixed cell, 2 runs (80 atoms, 9 k-points): 51 s (6 steps) and 60 s (8 steps) on 16 vCPUs (AMD EPYC).", "r²SCAN single point, 3 runs (80 atoms): from 43 s (12 k-points) to 59 s (9 k-points, spin-polarised) on 16 vCPUs (AMD EPYC), summing to 2.5 min.", "r²SCAN single point, 2 runs (20 atoms): 13 s (36 k-points) and 17 s (48 k-points) on 4 vCPUs (AMD EPYC).", "Together these used 95 vCPU-minutes.", "Its runs, timed or not, include those on the perfect crystal."]}}